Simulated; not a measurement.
{"defect": "a vacancy of O", "place": "3.7 Å into the amorphous In₂O₃ from interface 1, amorphous In₂O₃ under amorphous HfO₂", "stack": "amorphous HfO₂ on amorphous In₂O₃", "series": ["the O vacancy in a stack of amorphous HfO₂ on amorphous In₂O₃, by its depth at interface 1, amorphous In₂O₃ under amorphous HfO₂"], "model": "The clean cell has 250 atoms and is 11.0 × 11.0 Å in the plane. It repeats 14 Å of amorphous In₂O₃ and 12 Å of amorphous HfO₂, with no vacuum. The periodic stack has 14 Å of amorphous In₂O₃ and 12 Å of amorphous HfO₂, with two abrupt interfaces and no hydrogen. Both glasses were melted and quenched together, with walls to keep their cations from mixing, on the learned potential NEP89, and then annealed on the learned potential PET-MAD, while a restraint kept the layers from polarising along the normal. This one was chosen from 8 that r²SCAN relaxed, by their energies, gaps, built-in fields and odd coordinations. r²SCAN aged it by keeping whichever of 420 local disturbances lowered it without ordering the glass further, and relaxed its atoms and its period at a fixed area. It is one model of many possible local structures.", "method": "Plane-wave PAW DFT in our DFT code, with waves that fade out about a cutoff of 510 eV and end at 561, the one k-point (¼, ¼, ¼) and 0.01 eV of Gaussian smearing. The meta-GGA r²SCAN and the screened hybrid HSE06 each relaxed all the atoms, at a fixed lattice. The learned potential PET-MAD, which knows no charge, relaxed 44 starts near this site and proposed 14 forms. Rough neutral single points, and then the relaxed states' orbitals, suggested which charges could be stable with the Fermi level between about -0.3 and 2.3 eV on HSE06's scale below. No charge past ±4 was tried, nor past ±2 in a cell that differs from the clean one only by an O atom or an added H. r²SCAN relaxed the likeliest forms, and some that were built by rule, with the charge +2, +1 or 0. In each charge that it held, it also relaxed any new form among the lowest two that another learned potential found from those forms and 32 or more distortions. That search had two rounds, whose starts and forms are counted together, repeats included. The second had more and other distortions, and handed up to twice as many forms to r²SCAN. HSE06 relaxed the lowest of them and further starts, with the charge +2, +1 or 0. Each charge's lowest state was then solved again, in every functional, with a free spin and a search for lower electronic states. A charge counts only if it stays at the defect. Its periodic images are removed by this study's own solution of Komsa and Pasquarello's model, with a Gaussian charge and a fitted dipole between layers of calculated permittivity, lined up at the far atoms. As a check, HSE06 relaxed each state again in a cell of twice the area, without that search. A layer's band edges are calculated apart, in the same functional on a k-mesh, and lined up by the potential at its inner atoms. They are the bulk material's, and lack a thin layer's confinement, though a monolayer's are those of the lone sheet. A crystal's have r²SCAN's shift from spin–orbit coupling, which nothing else has, and a glass's lie in the tails of its bands. No energy has vibrations or temperature.", "known_errors": "Against 10 measured levels of dangling bonds at Si and SiC under SiO₂, HSE06 was 0.58 eV off on average (28% of the gap). That failed our check, as it did no better between like cases than predicting no change. On Si its +1/0 levels were on average 0.31 eV too low (28%), and its 0/−1 levels 0.13 eV too high (12%). On SiC those of a C adatom over a second-layer C, which may not be the measured centre, were 2.01 eV too high (62%). Against 46 measured levels of main-group defects in bulk crystals, placed in the middle of such stacks' channels, HSE06 gave a value for 43, and was 0.13 eV off on average (7% of the gap). That missed our marks, but beat predicting no change between like cases. Against 24 measured levels of transition metals placed likewise, HSE06 was 0.18 eV off on average (13% of the gap). That passed our check. Against 9 measured levels in insulators, which are less surely assigned, HSE06 gave a value for 7, and was 0.54 eV off on average (8% of the insulator's calculated gap), mostly too low. That missed our marks, but beat predicting no change between like cases. Against 36 measured valence offsets at insulators, HSE06 was 0.73 eV off on average (36% of their size), mostly too low. That missed our marks, but beat predicting no change between like cases. HSE06's isotropic hyperfine couplings were a median of 22% from 9 measured ones. That missed our marks, but beat predicting no change between like cases. A 4×4 k-mesh moved r²SCAN's formation energies of seven defects by up to 0.03 eV (about 1%) in a stack on Si that is 12 Å wide, and a Si vacancy's by 0.18 eV (about 5%) in one of 11 Å. The search for forms had one round unless the method says two, and it can miss a lower one, above all in a glass. After one round, a harder search put some charge over 0.1 eV lower in r²SCAN in 18 of 70 random defects, by 0.55 eV on average (19% of those formation energies) and up to 1.3. After two, a third round did so in 8 of 50 others, by 0.47 eV on average (23% of those formation energies) and up to 1.0. A state with fewer than two unpaired electrons had our DFT code's light search for lower electronic states, and its standard one lowered none of 180 such states. In 139 defects, VASP's r²SCAN levels on the same structures differed by 0.02 eV on average (0.8% of the first layer's HSE06 gap).", "notes": ["No vacancy was annealed. An ionic glass can close up around an ionised one, so charge +2 may reach lower forms, which would raise its levels. In two bulk cells of amorphous IGZO, anneals gained 0.5 to 0.9 eV, though much of that may have been the glass's own ageing.", "A level within about 1 eV of an edge of amorphous In₂O₃ may be that of a carrier which the glass traps by itself, beside the defect.", "At a level outside the gap of amorphous In₂O₃, one of the two charges would in time give its carrier to those bands. It stays at the defect here, since this thin cell's gap is wider or its own atoms hold it."], "conventions": "Edges, levels and orbitals count from each functional's own valence edge of amorphous In₂O₃, where that layer comes nearest to the defect. A formation energy has the Fermi level there, and exchanges atoms with O₂ molecules. Atoms keep their numbers in the clean stack. The near atoms' places count from the defect's centre, with z across the layers. Each is at its periodic image nearest that, so a bond may cross the cell's edge. An IAO charge is an atom's charge in our DFT code's intrinsic atomic orbitals. A distortion includes any shift of whole layers against each other, which so small a cell can exaggerate.", "the_site_in_the_clean_stack_in_HSE06": {"atoms": [{"atom": "O217", "bonds_angstrom": ["In 2.059", "In 2.076", "In 2.199"], "bond_angles_degrees": [99.0, 120.5, 122.5], "iao_charge": -0.84}], "distances_between_its_neighbours_angstrom": [3.24, 3.63, 3.71]}, "band_edges_eV": {"HSE06": {"amorphous In₂O₃": {"valence": 0.0, "conduction": 2.04}, "amorphous HfO₂": {"valence": -0.24, "conduction": 5.32}}, "HISS": {"amorphous In₂O₃": {"valence": 0.0, "conduction": 2.96}, "amorphous HfO₂": {"valence": -0.26, "conduction": 6.09}}, "TASK": {"amorphous In₂O₃": {"valence": 0.0, "conduction": 2.02}, "amorphous HfO₂": {"valence": -0.24, "conduction": 5.08}}, "r²SCAN": {"amorphous In₂O₃": {"valence": 0.0, "conduction": 1.12}, "amorphous HfO₂": {"valence": -0.23, "conduction": 4.21}}}, "lowest held charges as the Fermi level rises through the gap of amorphous In₂O₃": {"HSE06": ["+2"], "HISS": ["+2", "0"], "TASK": ["+2", "0"], "r²SCAN": ["+2"]}, "charge_transition_levels": [{"charges": "+2/+1", "eV": {"HSE06": 2.46, "HISS": 3.01, "TASK": 1.86, "r²SCAN": 1.67}, "against amorphous In₂O₃": {"over the conduction edge": ["HSE06", "HISS", "r²SCAN"], "in the gap": ["TASK"]}, "in_HSE06": {"both_charges_can_be_the_lowest": false, "mass_weighted_distortion_angstrom_root_u": 11.6, "note": "The two charges differ in their bonds, so the distortion and any relaxation energy include that rebonding, which may have a barrier.", "from the edges of amorphous In₂O₃, eV": {"over_valence": 2.46, "under_conduction": -0.42}, "from the edges of amorphous HfO₂, eV": {"over_valence": 2.7, "under_conduction": 2.86}, "at the fixed atoms of charge +1": {"vertical_level_eV": 1.4, "relaxation_energy_eV": 1.06}, "eV in a cell of twice the area": 2.44}}, {"charges": "+2/0", "eV": {"HSE06": 2.07, "HISS": 2.65, "TASK": 1.33, "r²SCAN": 1.29}, "against amorphous In₂O₃": {"over the conduction edge": ["HSE06", "r²SCAN"], "in the gap": ["HISS", "TASK"]}, "in_HSE06": {"both_charges_can_be_the_lowest": true, "mass_weighted_distortion_angstrom_root_u": 20.4, "note": "The two charges differ in their bonds, so the distortion and any relaxation energy include that rebonding, which may have a barrier.", "from the edges of amorphous In₂O₃, eV": {"over_valence": 2.07, "under_conduction": -0.03}, "from the edges of amorphous HfO₂, eV": {"over_valence": 2.31, "under_conduction": 3.25}, "eV in a cell of twice the area": 2.01}}, {"charges": "+1/0", "eV": {"HSE06": 1.68, "HISS": 2.29, "TASK": 0.8, "r²SCAN": 0.92}, "against amorphous In₂O₃": {"in the gap": ["HSE06", "HISS", "TASK", "r²SCAN"]}, "in_HSE06": {"both_charges_can_be_the_lowest": false, "mass_weighted_distortion_angstrom_root_u": 18.5, "note": "The two charges differ in their bonds, so the distortion and any relaxation energy include that rebonding, which may have a barrier.", "from the edges of amorphous In₂O₃, eV": {"over_valence": 1.68, "under_conduction": 0.36}, "from the edges of amorphous HfO₂, eV": {"over_valence": 1.92, "under_conduction": 3.64}, "at the fixed atoms of charge +1": {"vertical_level_eV": 2.79, "relaxation_energy_eV": 1.12}, "at the fixed atoms of charge 0": {"vertical_level_eV": 0.45, "relaxation_energy_eV": 1.23}, "eV in a cell of twice the area": 1.59}}], "U = E(q+1) + E(q−1) − 2E(q), in eV, by q": {"+1": {"HSE06": -0.78, "HISS": -0.72, "TASK": -1.06, "r²SCAN": -0.74}}, "charge_states": [{"charge": "+2", "formation_energy_eV": {"HSE06": -1.17, "HISS": -1.97, "r²SCAN": 0.66}, "in_HSE06": {"net_spin_moment_mu_B": 0, "atoms": [{"atom": "In30", "bonds_angstrom": {"O86": 2.061, "O173": 2.089, "O128": 2.095, "O70": 2.15, "O233": 2.368}, "iao_charge": 1.26, "iao_charge_in_the_clean_stack": 1.22}, {"atom": "In3", "bonds_angstrom": {"O237": 2.019, "O220": 2.064, "O120": 2.111, "O185": 2.154, "O203": 2.281}, "iao_charge": 1.24, "iao_charge_in_the_clean_stack": 1.24}, {"atom": "In34", "bonds_angstrom": {"O226": 2.021, "O88": 2.092, "O194": 2.137, "O85": 2.257, "O64": 2.313}, "iao_charge": 1.23, "iao_charge_in_the_clean_stack": 1.23}, {"atom": "In13", "bonds_angstrom": {"O60": 2.04, "O185": 2.054, "O84": 2.072, "O56": 2.084, "O174": 2.186}, "iao_charge": 1.19, "iao_charge_in_the_clean_stack": 1.19}, {"atom": "O90", "bonds_angstrom": {"In38": 2.08, "In1": 2.15, "Hf146": 2.219}, "bond_angles_degrees": [106.0, 111.1, 113.1], "iao_charge": -0.84, "iao_charge_in_the_clean_stack": -0.81}, {"atom": "O86", "bonds_angstrom": {"In30": 2.061, "In52": 2.154, "In4": 2.259}, "bond_angles_degrees": [95.7, 96.6, 98.1], "iao_charge": -0.83, "iao_charge_in_the_clean_stack": -0.83}, {"atom": "In45", "bonds_angstrom": {"O71": 2.074, "O73": 2.088, "O117": 2.099, "O213": 2.193, "O223": 2.279}, "iao_charge": 1.21, "iao_charge_in_the_clean_stack": 1.21}, {"atom": "O233", "bonds_angstrom": {"In20": 2.083, "In11": 2.094, "In52": 2.226, "In30": 2.368}, "bond_angles_degrees": [87.7, 90.0, 101.1, 102.1, 116.7, 140.1], "iao_charge": -0.83, "iao_charge_in_the_clean_stack": -0.81}], "distances_across_the_defect_angstrom": {"In30–In34": 4.17, "In3–In34": 4.8, "In30–In3": 5.09}, "new_bonds_angstrom": {"In3–O203": 2.28, "In13–O174": 2.19, "In30–O233": 2.37, "In34–O64": 2.31}, "broken_bonds_angstrom": {"In13–O90": 3.06, "In34–O86": 3.03, "In45–O233": 2.73}, "largest_move_of_a_host_atom_angstrom": {"within 5 Å": 1.0, "beyond": 0.55}, "included_correction_for_periodic_images_eV": 0.16, "near_atoms_angstrom": {"In30": [1.62, 1.62, -1.26], "In34": [-1.36, -1.17, -2.12], "O226": [0.37, -2.16, -1.81], "In3": [0.58, -1.97, 2.19], "O173": [2.31, 1.94, 0.68], "O85": [-2.13, 0.95, -2.09], "O120": [-0.97, -2.79, 1.02], "O88": [-2.85, -1.15, -0.66], "O86": [0.62, 0.98, -2.94], "O185": [-1.18, -0.94, 2.9], "O70": [0.16, 3.19, -1.11], "O220": [2.11, -2.65, 0.99], "In47": [-2.73, -1.74, 1.47], "O90": [-0.16, 2.84, 2.32], "O84": [-3.35, 0.29, 1.69], "In7": [-3.66, 0.79, -0.45], "O237": [1.88, -0.85, 3.25], "O128": [3.54, 0.82, -1.51], "In4": [-0.99, 2.56, -2.91], "In13": [-2.19, 0.79, 3.34], "In1": [-0.94, 3.92, 0.63], "In38": [1.92, 3.0, 2.42], "O64": [-2.19, -3.33, -2.09], "O194": [-2.07, -1.1, -4.14], "O233": [2.74, 3.1, -2.74], "O56": [-0.8, 1.57, 4.68], "O203": [-0.24, -3.22, 3.92], "In52": [1.85, 1.95, -4.42], "In20": [1.62, 4.69, -2.0], "O60": [-3.08, 2.62, 3.56], "O174": [-3.49, -0.7, 4.28], "Hf146": [-1.18, 3.66, 4.1], "In11": [4.69, 2.34, -2.66], "O117": [2.85, -4.87, -3.22], "O71": [3.0, 3.09, -5.78], "In45": [3.47, 4.81, -4.73], "O223": [5.27, 3.49, -4.25], "O213": [2.15, -5.42, -6.29], "O73": [5.08, -4.9, -5.06]}}, "change of HSE06's formation energy in a cell of twice the area, eV": 0.06}, {"charge": "+1", "formation_energy_eV": {"HSE06": 1.29, "HISS": 1.04, "r²SCAN": 2.33}, "in_HSE06": {"net_spin_moment_mu_B": 1, "atoms": [{"atom": "In30", "bonds_angstrom": {"O86": 2.163, "O173": 2.167, "O128": 2.179, "O70": 2.247}, "bond_angles_degrees": [78.7, 82.7, 86.3, 92.6, 121.3, 159.9], "iao_charge": 0.98, "iao_charge_in_the_clean_stack": 1.22}, {"atom": "In3", "bonds_angstrom": {"O237": 2.021, "O220": 2.052, "O120": 2.114, "O185": 2.163, "O203": 2.284}, "iao_charge": 1.22, "iao_charge_in_the_clean_stack": 1.24}, {"atom": "In34", "bonds_angstrom": {"O226": 2.033, "O88": 2.105, "O194": 2.143, "O85": 2.259, "O64": 2.341}, "iao_charge": 1.19, "iao_charge_in_the_clean_stack": 1.23}, {"atom": "In13", "bonds_angstrom": {"O60": 2.056, "O185": 2.075, "O56": 2.076, "O84": 2.081, "O174": 2.154}, "iao_charge": 1.2, "iao_charge_in_the_clean_stack": 1.19}, {"atom": "O90", "bonds_angstrom": {"In38": 2.082, "In1": 2.137, "Hf146": 2.195}, "bond_angles_degrees": [108.1, 111.6, 114.3], "iao_charge": -0.83, "iao_charge_in_the_clean_stack": -0.81}, {"atom": "In24", "bonds_angstrom": {"O107": 2.052, "O202": 2.079, "O84": 2.143, "O68": 2.216, "O61": 2.326}, "iao_charge": 1.22, "iao_charge_in_the_clean_stack": 1.22}, {"atom": "O174", "bonds_angstrom": {"Hf147": 2.072, "Hf166": 2.102, "In13": 2.154}, "bond_angles_degrees": [97.3, 106.7, 125.3], "iao_charge": -0.79, "iao_charge_in_the_clean_stack": -0.8}, {"atom": "O86", "bonds_angstrom": {"In52": 2.135, "In30": 2.163, "In4": 2.252}, "bond_angles_degrees": [96.2, 97.1, 111.2], "iao_charge": -0.82, "iao_charge_in_the_clean_stack": -0.83}], "distances_across_the_defect_angstrom": {"In30–In34": 3.63, "In30–In3": 4.37, "In3–In34": 4.63}, "new_bonds_angstrom": {"In3–O203": 2.28, "In13–O174": 2.15, "In34–O64": 2.34}, "broken_bonds_angstrom": {"In13–O90": 3.18, "In24–O174": 3.05, "In34–O86": 3.03, "O129–Hf147": 3.08}, "largest_move_of_a_host_atom_angstrom": {"within 5 Å": 0.87, "beyond": 0.64}, "hirshfeld_spins": {"In30": 0.41, "O86": 0.07}, "hyperfine_couplings_MHz": [{"atom": "In30", "isotope": "In-115", "isotropic": 5107.3, "principal_values": [5028.1, 5036.3, 5257.5]}, {"atom": "In34", "isotope": "In-115", "isotropic": 175.9, "principal_values": [170.9, 171.3, 185.4]}, {"atom": "O173", "isotope": "O-17", "isotropic": -87.9, "principal_values": [-102.4, -80.7, -80.6]}, {"atom": "O86", "isotope": "O-17", "isotropic": -78.0, "principal_values": [-100.3, -67.1, -66.6]}], "localised_orbitals": [{"eV": 1.76, "spin": "up", "filling": 1.0, "share_on_the_near_atoms": 0.78, "largest_shares": {"In30": 0.38, "O86": 0.08, "O173": 0.07}}, {"eV": 3.52, "spin": "down", "filling": 0.0, "share_on_the_near_atoms": 0.45, "largest_shares": {"In30": 0.2, "O86": 0.04, "O173": 0.04}}], "included_correction_for_periodic_images_eV": 0.05, "near_atoms_angstrom": {"In30": [1.28, 1.09, -1.02], "In34": [-1.34, -1.19, -2.08], "In3": [0.58, -1.93, 2.06], "O226": [0.39, -2.23, -1.81], "O173": [2.27, 1.88, 0.74], "O85": [-2.15, 0.92, -2.08], "O120": [-0.98, -2.86, 0.97], "O88": [-2.88, -1.16, -0.65], "O185": [-1.21, -0.97, 2.81], "O70": [0.18, 3.04, -1.11], "O86": [0.61, 0.92, -3.07], "In47": [-2.74, -1.77, 1.42], "O220": [2.14, -2.69, 0.97], "O90": [-0.16, 2.83, 2.34], "In7": [-3.72, 0.77, -0.44], "O237": [1.82, -0.87, 3.25], "O128": [3.38, 0.94, -1.6], "O84": [-3.48, 0.21, 1.79], "In1": [-0.93, 3.82, 0.61], "In4": [-0.98, 2.51, -2.93], "In13": [-2.27, 0.71, 3.41], "In38": [1.92, 2.97, 2.44], "O64": [-2.18, -3.37, -2.08], "O194": [-2.04, -1.12, -4.1], "O56": [-0.84, 1.54, 4.66], "O203": [-0.15, -3.25, 3.77], "In52": [1.91, 1.97, -4.4], "O61": [5.29, 0.0, 0.37], "O60": [-3.1, 2.59, 3.53], "Hf147": [-1.8, -2.19, 4.6], "O107": [4.45, -1.35, 2.75], "Hf146": [-1.2, 3.62, 4.1], "O174": [-3.33, -0.79, 4.53], "O202": [5.22, 2.3, 1.94], "In24": [-5.43, 0.37, 2.65], "O68": [-5.39, 1.32, 4.65], "Hf166": [-4.17, 0.17, 6.19]}}, "change of HSE06's formation energy in a cell of twice the area, eV": 0.04, "higher_forms_without_the_electronic_search": {"HSE06": [{"eV_higher": 0.11, "net_spin_moment_mu_B": 1, "new_bonds_angstrom": {"In13–O174": 2.19, "In34–O64": 2.31}, "broken_bonds_angstrom": {"In13–O90": 2.96, "In34–O86": 3.03}}], "r²SCAN": [{"eV_higher": 0.03, "net_spin_moment_mu_B": 1, "new_bonds_angstrom": {"In13–O174": 2.24, "In34–O64": 2.32}, "broken_bonds_angstrom": {"In13–O90": 2.8, "In34–O86": 2.95}}]}}, {"charge": "0", "formation_energy_eV": {"HSE06": 2.97, "HISS": 3.33, "r²SCAN": 3.25}, "in_HSE06": {"net_spin_moment_mu_B": 0, "atoms": [{"atom": "In30", "bonds_angstrom": {"O173": 2.175, "O86": 2.186, "O128": 2.24, "O70": 2.299, "In3": 2.931}, "iao_charge": 0.88, "iao_charge_in_the_clean_stack": 1.22}, {"atom": "In3", "bonds_angstrom": {"O220": 2.046, "O237": 2.136, "O120": 2.186, "In30": 2.931}, "bond_angles_degrees": [87.2, 94.1, 109.3, 112.6, 116.2, 126.2], "iao_charge": 0.87, "iao_charge_in_the_clean_stack": 1.24}, {"atom": "In34", "bonds_angstrom": {"O226": 2.032, "O88": 2.084, "O194": 2.138, "O85": 2.28, "O64": 2.326}, "iao_charge": 1.2, "iao_charge_in_the_clean_stack": 1.23}, {"atom": "O185", "bonds_angstrom": {"In13": 2.038, "Hf147": 2.119, "In47": 2.196}, "bond_angles_degrees": [97.4, 97.4, 103.9], "iao_charge": -0.81, "iao_charge_in_the_clean_stack": -0.82}, {"atom": "In13", "bonds_angstrom": {"O185": 2.038, "O60": 2.039, "O84": 2.086, "O56": 2.103, "O174": 2.197}, "iao_charge": 1.17, "iao_charge_in_the_clean_stack": 1.19}, {"atom": "O90", "bonds_angstrom": {"In38": 2.092, "In1": 2.132, "Hf146": 2.21}, "bond_angles_degrees": [104.9, 107.7, 108.6], "iao_charge": -0.84, "iao_charge_in_the_clean_stack": -0.81}, {"atom": "O86", "bonds_angstrom": {"In52": 2.142, "In30": 2.186, "In4": 2.218}, "bond_angles_degrees": [96.2, 99.2, 116.1], "iao_charge": -0.83, "iao_charge_in_the_clean_stack": -0.83}], "distances_across_the_defect_angstrom": {"In30–In3": 2.93, "In30–In34": 3.61, "In3–In34": 3.82}, "new_bonds_angstrom": {"In3–In30": 2.93, "In13–O174": 2.2, "In34–O64": 2.33}, "broken_bonds_angstrom": {"In3–O185": 2.92, "In13–O90": 3.05, "In34–O86": 2.98}, "largest_move_of_a_host_atom_angstrom": {"within 5 Å": 0.68, "beyond": 0.2}, "localised_orbitals": [{"eV": 0.78, "spin": "both", "filling": 1.0, "share_on_the_near_atoms": 0.83, "largest_shares": {"In3": 0.23, "In30": 0.21, "O173": 0.1, "O220": 0.06}}], "included_correction_for_periodic_images_eV": 0.0, "near_atoms_angstrom": {"In3": [0.88, -1.2, 1.05], "In30": [1.26, 1.04, -0.8], "In34": [-1.28, -1.17, -2.09], "O226": [0.44, -2.21, -1.81], "O120": [-0.76, -2.65, 1.0], "O88": [-2.81, -1.15, -0.67], "O86": [0.65, 0.95, -2.9], "O85": [-2.15, 0.94, -2.07], "O70": [0.16, 3.05, -1.03], "O173": [2.33, 2.14, 0.74], "O185": [-1.27, -0.95, 3.0], "In47": [-2.61, -1.72, 1.44], "O220": [2.33, -2.61, 0.72], "O237": [1.7, -0.96, 3.01], "O90": [-0.22, 2.79, 2.31], "O84": [-3.35, 0.29, 1.66], "In7": [-3.68, 0.79, -0.43], "O128": [3.38, 0.95, -1.51], "In4": [-0.94, 2.49, -2.87], "In1": [-0.97, 3.9, 0.66], "In13": [-2.26, 0.79, 3.37], "In38": [1.84, 3.14, 2.46], "O64": [-2.1, -3.35, -2.07], "O194": [-2.01, -1.11, -4.11], "O56": [-0.83, 1.6, 4.68], "In52": [1.92, 1.95, -4.3], "O60": [-3.09, 2.65, 3.56], "Hf147": [-1.88, -1.98, 4.75], "Hf146": [-1.18, 3.7, 4.09], "O174": [-3.68, -0.65, 4.24]}}, "change of HSE06's formation energy in a cell of twice the area, eV": -0.05}], "to_add_to_HSE06's_formation_energies_eV": {"with O from amorphous In₂O₃ that is in equilibrium with the element In": -2.47}, "agreement_of_the_functionals": {"formation_energies_of_one_sign": "2 of 3"}, "run_times": ["r²SCAN relaxation in our DFT code, 24 runs (249 to 250 atoms): 114 to 1,811 s each on 16 vCPUs (AMD EPYC, AMD EPYC 9755, Intel Xeon).", "search of the defect's forms with the learned potential PET-MAD, 2 runs (249 atoms): 202 to 260 s each on 16 vCPUs (Intel Xeon).", "r²SCAN single point with a search for lower states in our DFT code, 5 runs (249 to 250 atoms): 163 to 486 s each on 32 vCPUs (AMD EPYC, Intel Xeon).", "r²SCAN rough single points on the proposed forms in our DFT code, 2 runs (249 atoms): 151 to 160 s each on 16 vCPUs (AMD EPYC, Intel Xeon).", "relaxations with a learned potential, and not DFT, 6 runs (249 atoms): 9 to 20 s each on one shared H100.", "HSE06 relaxation in our DFT code (250 atoms): 29 s on one H200.", "HSE06 single point with a search for lower states in our DFT code (250 atoms): 55 s on one H200.", "HSE06 relaxation in our DFT code, 7 runs (249 to 499 atoms): 24 to 156 s each on one H100.", "HSE06 single point with a search for lower states in our DFT code, 6 runs (249 atoms): 1,238 to 2,665 s each on 32 vCPUs (AMD EPYC, Intel Xeon).", "HISS single point with a search for lower states in our DFT code, 3 runs (249 atoms): 1,341 to 1,747 s each on 32 vCPUs (AMD EPYC).", "HISS single point with a search for lower states in our DFT code (250 atoms): 83 s on one H200.", "TASK single point with a search for lower states in our DFT code, 4 runs (249 to 250 atoms): 154 to 333 s each on 32 vCPUs (AMD EPYC).", "HSE06 relaxation in our DFT code (500 atoms): 877 s on 60 vCPUs (Intel Xeon)."]}